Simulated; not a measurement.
{"formula": "PbTaNbO6", "space_group": "P-31c", "property": "spin–orbit splittings at the band edges", "method": {"name": "r²SCAN with spin–orbit coupling", "program": "dft", "known_error": "In our tests on 11 semiconductors with no atom heavier than tellurium, r²SCAN's split-off energies were typically 5% under the measured ones (in Carrier and Wei, arXiv:cond-mat/0403409), while its gaps are usually too narrow, and its spin splittings have had only one test against measurement (Sakano et al., arXiv:1205.3005)."}, "notes": ["The bands, and so the gap, were made self-consistent with spin–orbit coupling, with no atom moved.", "The crystal has an inversion, which with time reversal keeps every level twofold, so no band's spins are split.", "Coordinates of k are in the reciprocal axes of the conventional cell.", "The remaining notes are on the crystal's structure and ground state.", "The gap in r²SCAN is typically 20 to 30% too narrow, by our tests.", "With spin–orbit coupling a gap in r²SCAN is usually too narrow, so it needn't be nearer the real one than the gap without."], "values": {"r²SCAN_gap_without_the_coupling_eV": 2.69, "r²SCAN_gap_with_the_coupling_eV": 2.56, "valence_top_at": "Γ", "conduction_bottom_at": "near k = (0.33, 0.33, 0.25)", "valence_spin_splitting_meV": 0, "valence_spin_splitting_coefficient_α_eV_Å": 0, "conduction_spin_splitting_meV": 0, "conduction_spin_splitting_coefficient_α_eV_Å": 0}, "structure": {"cell": {"a": 5.33, "c": 10.611}, "sites": [["Pb", "2b", 0, 0, 0], ["Ta", "2c", "1/3", "2/3", 0.25], ["Nb", "2d", "2/3", "1/3", 0.25], ["O", "12i", 0.0004, 0.384, 0.1466]], "relaxed_in": "r²SCAN", "starting_structure": "a calculated one from the Alexandria database"}, "ground_state": {"method": "r²SCAN", "program": "dft", "energy_above_hull_meV_per_atom": 31, "magnetic_order": "none"}, "notes_on_the_results": {"notes": ["Without the coupling, neither edge is a threefold level that lies clear of the other bands, so no split-off energy is given."]}, "run_times": {"this_property": ["r²SCAN+SOC single point with band energies (18 atoms, 48 k-points, with a search for the band edges over many further k-points): 15 s on 16 vCPUs (Intel Xeon)."]}}